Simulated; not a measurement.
{"material": "amorphous Si₅₂Al₂₅Zr₂₃ oxide", "nominal_atomic_percent": {"Al": 8.7, "O": 65.22, "Si": 18.09, "Zr": 8.0}, "how_its_cells_were_made": "The learned potential PET-MAD-S 1.6 cooled 6 melts of about 100 atoms (starting temperature 3600 to 4300 K) at 80 to 95 K/ps, with its pressure corrected to DFT's, to 45% of their starting temperature, and then to 300 K in a few ps. VASP, in r²SCAN+rVV10 without spin, then relaxed each glass's atoms and volume at 0 K. Springs kept the hot anions from pairing. So fast a quench leaves more disorder than a real glass has, and the composition may really crystallise or unmix.", "cell": "Number 1 of 6. One cell's values scatter about the glass's.", "atoms_in_the_cell": {"Al": 8, "O": 64, "Si": 18, "Zr": 8}, "structure": {"method": "A learned potential's quench, last relaxed in r²SCAN+rVV10 by our DFT code.", "cubic_cell_side_angstrom": 11.029, "positions_angstrom": {"Al": [[6.95, 8.77, 5.92], [4.26, 10.7, 10.01], [6.17, 2.27, 10.75], [6.96, 0.85, 2.51], [2.19, 2.27, 7.35], [5.82, 4.44, 3.92], [10.02, 4.61, 3.64], [1.37, 7.73, 0.09]], "O": [[2.69, 10.15, 9.59], [9.12, 2.68, 8.62], [4.5, 4.64, 4.96], [3.59, 1.38, 7.71], [4.03, 5.54, 7.4], [7.24, 4.0, 4.84], [2.12, 1.49, 10.68], [8.21, 10.56, 2.24], [7.51, 8.16, 3.09], [3.71, 5.55, 9.77], [5.53, 6.13, 0.26], [1.36, 9.84, 7.35], [9.44, 7.33, 9.29], [0.43, 6.24, 0.54], [4.77, 3.18, 0.14], [5.24, 1.16, 9.66], [7.9, 9.9, 4.91], [10.14, 4.57, 1.89], [5.48, 0.1, 2.92], [1.17, 7.79, 3.85], [0.92, 8.23, 9.5], [5.26, 8.87, 1.54], [3.48, 4.95, 1.46], [7.45, 9.24, 7.62], [9.67, 9.54, 10.84], [10.33, 4.62, 7.17], [3.06, 7.87, 8.21], [0.41, 5.55, 3.98], [8.45, 1.94, 6.25], [3.21, 9.72, 3.08], [1.33, 0.35, 1.94], [0.09, 7.15, 6.24], [7.37, 7.14, 5.49], [7.82, 5.1, 8.4], [8.99, 7.25, 1.01], [10.04, 0.06, 7.15], [3.03, 7.36, 0.4], [7.34, 8.39, 10.62], [6.41, 5.97, 3.14], [9.96, 8.92, 3.27], [9.03, 6.1, 3.66], [5.29, 9.56, 9.27], [7.83, 1.76, 3.64], [0.86, 3.68, 0.02], [7.15, 1.35, 0.84], [6.19, 0.92, 7.22], [5.38, 3.37, 2.65], [0.97, 1.41, 6.4], [2.45, 6.17, 5.55], [7.99, 0.38, 9.49], [1.48, 5.76, 8.49], [0.72, 8.57, 1.47], [0.54, 10.41, 4.92], [5.93, 7.09, 8.55], [10.48, 1.49, 10.75], [7.2, 3.61, 10.25], [9.67, 4.71, 10.24], [3.07, 2.33, 1.98], [5.41, 3.32, 8.17], [9.76, 3.27, 4.7], [5.33, 8.79, 6.57], [0.9, 2.51, 8.63], [2.43, 3.69, 6.43], [3.84, 11.01, 0.84]], "Si": [[8.18, 2.71, 4.84], [2.01, 9.08, 8.63], [4.18, 3.46, 1.6], [5.11, 1.74, 8.07], [10.77, 4.75, 0.42], [7.57, 6.72, 3.98], [4.47, 10.12, 2.2], [2.99, 6.27, 8.45], [1.04, 6.67, 5.01], [0.47, 10.85, 6.46], [5.86, 8.65, 8.11], [8.47, 9.5, 3.44], [0.77, 2.27, 10.24], [8.95, 8.11, 10.59], [8.5, 3.98, 9.35], [3.89, 6.02, 0.31], [2.52, 1.06, 1.16], [3.37, 4.92, 6.0]], "Zr": [[6.64, 7.54, 1.2], [10.62, 7.12, 2.4], [10.68, 6.38, 8.01], [8.02, 0.23, 7.57], [5.87, 5.15, 8.91], [10.28, 2.71, 6.98], [8.95, 0.29, 0.13], [1.22, 9.77, 3.18]]}}, "density": {"method": "The volume that VASP's r²SCAN+rVV10 gave after the learned potential's quench.", "known_error": "It was 4% from the measured density (root mean square) in 45 oxide glasses and dense films.", "g_per_cm3": 3.06}, "thermal_conductivity": {"method": "Calculated by the harmonic theory of Allen and Feldman, in r²SCAN+rVV10 without spin, by our plane-wave PAW DFT code. That relaxed the cell's atoms again at its volume, to 0.003 eV/Å, and found its force constants by perturbation theory, at 500 eV and Γ. They were interpolated to 4×4×4 wavevectors, with the long-ranged forces of the Born charges. A mode's diffusivity sums its couplings to the others by the heat flux, and we gave that sum's delta function a Gaussian's standard deviation of 1.4 meV, which is four spacings of the lower half of the modes. The modes have Bose–Einstein statistics, and the structure is frozen at every temperature. Anharmonicity, the long free paths of sound waves, any electrons' heat and a film's interfaces are left out.", "known_error": "It usually reads low, and it failed its check on films. For about 55 bulk oxide glasses at room temperature, it gave a median 0.8 of the measured value, and 0.65 to 1.1 for eight in ten. About a quarter of those were measured as diffusivities, which we multiplied by our own heat capacities. For 19 oxide and nitride films the median was 0.8 too, but that range was 0.5 to 1.6, and it predicted the changes between one laboratory's films no better than assuming none. In–Zn and In–Ga–Zn oxides read 0.45 to 0.75, and no oxide of Hf or Zr could be checked. Other temperatures are nearly unchecked, and the cold values can be much lower still, as Si₃N₄'s was at 100 K.", "cautions": ["Some of these results are doubtful; see the notes after them."], "at_300_k_w_per_m_k": 0.852, "along_x_y_and_z_at_300_k_w_per_m_k": [0.833, 0.894, 0.827], "by_temperature_w_per_m_k": {"100 K": 0.445, "150 K": 0.606, "200 K": 0.715, "250 K": 0.793, "300 K": 0.852, "400 K": 0.932, "500 K": 0.982, "600 K": 1.01}, "notes_on_the_results": {"cautions": ["In this cell, some interpolated modes away from Γ are imaginary, and are left out."]}}, "dielectric_response": {"method": "Perturbation theory in r²SCAN+rVV10 by our DFT code, on a shifted 2×2×2 mesh, with the ions' part from the harmonic modes at Γ. One soft mode can dominate that part in a cell.", "known_error": "These weren't themselves checked against measurements. In 356 oxide cells both constants were a median 2% above those of a method in VASP, whose static constant erred by about 25% against measured oxides. That one was 1.6 to 1.8 times too high for five of nine films with much La or Zr, and only 0.4 to 0.6 of the four highest measured constants, those of Nb₂O₅, SrTa₂O₆, LaLuO₃ and a bismuth borate.", "electronic_dielectric_constant": 2.75, "static_dielectric_constant": 7.85, "mean_born_charges_e": {"Al": 2.75, "O": -1.86, "Si": 3.34, "Zr": 4.58}}, "run_times": ["r²SCAN+rVV10 relaxation, perturbation theory with a field and Allen–Feldman sums in our DFT code (98 atoms): 451 s on 16 vCPUs (AMD EPYC)."]}